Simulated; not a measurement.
{"formula": "CaMgNi4", "space_group": "F-43m", "property": "electric field gradients and quadrupole couplings", "method": {"name": "r²SCAN", "program": "our DFT code", "known_error": "In our tests on 74 crystals, none a known magnet or with a U, 83 quadrupole couplings lay typically 10% from the measured ones, but small ones can be far off, and in four salts with nearly degenerate d orbitals Fe's Mössbauer splittings were mostly 1.6 to 3 times too large."}, "notes": ["The gradients are for atoms at rest. Vzz is the tensor's principal value of largest size. A coupling is the size of eQVzz/h, for the isotope's tabulated quadrupole moment Q (Stone, IAEA, INDC(NDS)-0833, 2021).", "The gradient at Ni is less sure than the known error says. In our repeats of gradients over 0.3 × 10²¹ V/m² that passed our other checks, our DFT code's and VASP's sizes differed by over a quarter at 17 of 48 sites of Ni and 12 of 44 of Ir, against 4% of all others.", "The gradients are those of the magnetic state, whose order, uneven filling of the orbitals or slight distortion can give a site a gradient or an asymmetry that the structure's symmetry forbids. Where it makes a site's atoms differ, the largest is given. An NQR line leaves out the hyperfine field of that order, which would split it."], "caution": "The crystal's structure or ground state is in some doubt; see the notes after the results.", "structure": {"cell": {"a": 6.946}, "sites": [["Ca", "4a", 0, 0, 0], ["Mg", "4c", 0.25, 0.25, 0.25], ["Ni", "16e", 0.6242, 0.6242, 0.6242]], "relaxed_in": "r²SCAN", "starting_structure": "a calculated one from the Materials Project"}, "values": {"sites": {"Ca": {"Vzz_1e21_V_per_m2": 0.0}, "Mg": {"Vzz_1e21_V_per_m2": 0.0}, "Ni": {"Vzz_1e21_V_per_m2": -1.49, "asymmetry": 0.0, "Vzz_axis": "along ⟨111⟩", "isotope": "61Ni", "quadrupole_coupling_size_MHz": 5.83, "highest_NQR_line_MHz": 2.92}}}, "ground_state": {"method": "r²SCAN", "program": "our DFT code", "energy_above_hull_meV_per_atom": 7, "magnetic_order": "ferromagnetic"}, "notes_on_the_results": {"notes": ["By Löwdin's projections, Ni's d orbitals hold 8.92 electrons, and dxy + dx²−y² − (dxz + dyz)/2 − dz² is +0.17, with z along the axis of Vzz. These counts move charge from anions to cations, so they compare only between sites with like neighbours, and to about 0.03 electron. A positive imbalance makes Vzz more positive, but uneven p orbitals, which aren't counted, often outweigh it.", "The remaining notes are on the crystal's structure and ground state.", "DFT often gives a metal weak moments that the real one lacks, so this one's may not be real."]}, "run_times": {"this_property": ["Our DFT code, r²SCAN single point with electric field gradients (6 atoms, 17×17×17 k-mesh, spin-polarised): 25 s on 16 vCPUs (AMD EPYC).", "Our DFT code, r²SCAN single point with electric field gradients (6 atoms, 13×13×13 k-mesh, spin-polarised): 30 s on 4 vCPUs (AMD EPYC).", "Our DFT code, r²SCAN single point (6 atoms, 1,024 k-points, spin-polarised): 29 s on 4 vCPUs (AMD EPYC).", "Together these used 11 vCPU-minutes."]}}